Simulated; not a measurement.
{"material": "Pt₅Ga₃ on diamond(001)", "family": "contacts to diamond", "design": {"semiconductor": "diamond", "face": "(001)", "contact": "Pt5Ga3", "termination": null}, "name": "Pt₅Ga₃ on diamond(001)", "semiconductor": "diamond", "semiconductor_face": "(001)", "contact": "Pt5Ga3", "contact_structure": "relaxed from COD 1523253", "contact_space_group": "Cmmm", "spin": "none, so any magnetic order is left out", "terminating_element": null, "segregated_element": null, "method": "Periodic cells of alternating semiconductor and contact, each with two interfaces and its own orientation of the contact, which takes the strain. The learned potential PET-MAD chose each cell's endings and arrangement. Our DFT code then relaxed all but the semiconductor's middle in r²SCAN (PAW, 480 eV). A barrier joins r²SCAN's Fermi level to the bulk's HSE06 band edges through the electrostatic potential in that middle, with spin–orbit coupling in the valence edge. It and the interface energy are means of the cell's two interfaces. The interface energy is against the bulk semiconductor and the strained contact, whose strain energy is the learned potential's, at the chemical potentials given, which are in the middle of any range that is left free, and against the pure element for any added atoms. That with no reservoir has each cell at the potentials that favour it least, of those that the two crystals allow. A relaxation has settled once its forces are under 0.12 eV/Å and the next step promises under 0.03 eV, or once they are under 0.35 eV/Å and two steps have gained under 0.03 eV.", "check_against_measurements": {"summary": "This method failed its comparison with measurements on such contacts. Against published hole barriers of 38 contacts on bare or terminated diamond, it was 0.62 eV off (root mean square), and 0.31 eV too high on average. The difference between two contacts or terminations was 0.66 eV off, which ties with the 0.67 eV of predicting none. Compounds and interface energies are unchecked. That comparison came before terminated faces were made to keep their order, and a rerun of most of those cases was no better. The calculated gap is 5.30 eV, against a measured 5.47 (as quoted by Baumann and Nemanich, Journal of Applied Physics 83, 2072, 1998). So these values are this method's, and aren't known to be a real contact's.", "properties": {}}, "notes": ["every interface is clean and at 0 K; the search lets the outer 3 to 4 Å of each crystal mix, which for a reactive metal can take up most or all of the contact, as that may be only 11 Å thick", "the search is short and can miss the lowest arrangement, and the barriers have no image lowering or band bending", "the k-mesh is shifted to leave out the zone's centre, so states at a band's very edge aren't sampled; a negative barrier means that the Fermi level lies in the band, and its size is rough", "VASP supplied the band edges' small steps from the k-mesh to the true extrema, and the spin–orbit shift"], "caution": "Some of these results are doubtful; see the notes after them.", "electron_barrier_eV": 4.67, "hole_barrier_eV": 0.62, "hse06_band_gap_eV": 5.3, "interface_energy_J_per_m2": 3.92, "interface_energy_with_no_reservoir_J_per_m2": 4.09, "values_are": "means over the cells", "cells_without_a_result": 0, "barrier_standard_error_eV": 0.1, "barrier_standard_error_is": "from the 0.14 eV by which such a contact's cells usually scatter", "chemical_potentials_against_the_elements_eV": {"C": 0.0, "Pt": -0.47, "Ga": -0.78}, "cells": [{"contact_face": "(001)", "contact_strains_percent": [6.3, -0.8], "area_angstrom2": 31.7, "formula": "C90Ga11Pt17", "electron_barrier_eV": 4.76, "hole_barrier_eV": 0.54, "interface_energy_J_per_m2": 3.79, "k_mesh": [6, 6, 1], "largest_force_eV_per_angstrom": 0.315, "relaxation_settled": true, "thickest_mixed_layer_angstrom": 0.0, "contact_atoms": 28, "contact_atoms_over_3.6_angstrom_from_the_semiconductors": 20, "structure_from_the_learned_potential": {"lattice_angstrom": [[2.518, 5.035, 0.0], [-5.035, 2.518, 0.0], [2.728, -0.585, 30.278]], "species": ["Pt", "Pt", "Ga", "Pt", "Ga", "Ga", "Pt", "Pt", "C", "C", "C", "C", "C", "C", "C", "C", "C", "C", "C", "C", "C", "C", "C", "C", "C", "C", "C", "C", "C", "C", "C", "C", "C", "C", "C", "C", "C", "C", "C", "C", "C", "C", "C", "C", "C", "C", "C", "C", "C", "C", "C", "C", "C", "C", "C", "C", "C", "C", "C", "C", "C", "C", "C", "C", "C", "C", "C", "C", "C", "C", "C", "C", "C", "C", "C", "C", "C", "C", "C", "C", "C", "C", "C", "C", "C", "C", "C", "C", "C", "C", "C", "C", "C", "C", "C", "C", "C", "C", "Pt", "Pt", "Ga", "Ga", "Pt", "Ga", "Pt", "Pt", "Ga", "Pt", "Ga", "Pt", "Pt", "Pt", "Pt", "Ga", "Ga", "Pt", "Ga", "Pt"], "cartesian_positions_angstrom": [[-1.447, 4.542, -11.061], [-2.567, 1.967, -10.876], [-0.136, 0.998, -10.656], [1.084, 3.42, -10.688], [0.088, 5.143, -9.032], [-2.791, 4.65, -8.97], [-0.947, 2.643, -8.681], [-4.092, 2.383, -8.651], [-2.502, 2.516, -7.203], [0.506, 5.046, -7.075], [-3.025, 5.017, -7.052], [0.346, 2.524, -7.024], [2.158, 5.034, -7.02], [-2.439, 1.27, -6.309], [-2.589, 3.76, -6.286], [-2.617, 6.272, -6.231], [0.102, 3.795, -6.232], [-0.006, 1.263, -6.197], [-1.262, 6.264, -5.421], [-1.25, 3.814, -5.412], [-3.792, 3.705, -5.315], [-1.251, 1.325, -5.312], [1.258, 3.776, -5.246], [-1.257, 5.04, -4.488], [-1.259, 2.554, -4.456], [-3.776, 2.484, -4.455], [1.261, 5.053, -4.421], [-3.778, 5.011, -4.423], [0.0, 5.036, -3.561], [-2.518, 2.518, -3.561], [-2.518, 5.036, -3.561], [0.0, 0.0, -3.561], [0.0, 2.518, -3.561], [0.0, 6.294, -2.67], [-2.518, 3.777, -2.67], [-2.518, 6.294, -2.67], [0.0, 1.259, -2.67], [0.0, 3.777, -2.67], [1.259, 3.777, -1.78], [-1.259, 1.259, -1.78], [-1.259, 3.777, -1.78], [-1.259, 6.294, -1.78], [-3.777, 3.777, -1.78], [1.259, 5.036, -0.89], [-1.259, 2.518, -0.89], [-1.259, 5.036, -0.89], [-3.777, 2.518, -0.89], [1.259, 2.518, -0.89], [-2.518, 5.036, 0.0], [0.0, 0.0, 0.0], [0.0, 2.518, 0.0], [0.0, 5.036, 0.0], [-2.518, 2.518, 0.0], [-2.518, 6.294, 0.89], [0.0, 1.259, 0.89], [0.0, 3.777, 0.89], [-2.518, 1.259, 0.89], [-2.518, 3.777, 0.89], [-1.259, 3.777, 1.78], [-1.259, 6.294, 1.78], [-3.777, 3.777, 1.78], [1.259, 3.777, 1.78], [-1.259, 1.259, 1.78], [-1.259, 5.036, 2.67], [-3.777, 2.518, 2.67], [1.259, 2.518, 2.67], [1.259, 5.036, 2.67], [-1.259, 2.518, 2.67], [0.0, 2.518, 3.561], [0.0, 5.036, 3.561], [-2.518, 2.518, 3.561], [-2.518, 5.036, 3.561], [0.0, 0.0, 3.561], [-2.518, 3.785, 4.444], [0.008, 6.288, 4.444], [-2.521, 6.301, 4.456], [0.004, 3.767, 4.456], [0.002, 1.259, 4.458], [-1.26, 3.756, 5.309], [-1.255, 6.308, 5.313], [-3.772, 3.811, 5.351], [-1.26, 1.223, 5.352], [1.26, 3.772, 5.385], [-1.254, 5.033, 6.137], [-1.271, 2.45, 6.2], [-3.761, 2.585, 6.202], [1.259, 5.003, 6.303], [1.26, 2.544, 6.306], [-2.516, 2.513, 7.083], [-0.095, 5.01, 7.118], [-2.422, 5.049, 7.117], [-4.959, 2.532, 7.184], [-0.075, 2.498, 7.19], [-0.345, 6.284, 7.9], [-2.167, 3.769, 7.911], [-2.007, 6.304, 7.936], [-0.512, 3.756, 7.956], [-0.013, 1.26, 8.099], [-3.457, 3.911, 9.553], [-1.588, 1.13, 9.571], [-2.248, 6.694, 9.854], [-0.095, 3.626, 9.907], [-1.133, 5.312, 11.547], [-2.398, 2.763, 11.547], [0.031, 1.746, 11.78], [1.421, 4.202, 11.938], [-1.989, 7.233, 13.728], [-2.012, 1.308, 13.63], [-0.315, 3.542, 13.692], [-2.859, 4.307, 13.588], [1.324, 4.155, 15.581], [-1.196, 5.42, 15.594], [0.06, 1.642, 15.566], [-2.418, 2.82, 15.578], [-2.035, 7.198, 17.464], [-1.978, 1.375, 17.616], [-0.376, 3.546, 17.437], [-2.891, 4.347, 17.485]]}, "structure_relaxed_in_r2scan": {"lattice_angstrom": [[2.518, 5.035, 0.0], [-5.035, 2.518, 0.0], [2.733, -0.616, 30.396]], "species": ["Pt", "Pt", "Ga", "Pt", "Ga", "Ga", "Pt", "Pt", "C", "C", "C", "C", "C", "C", "C", "C", "C", "C", "C", "C", "C", "C", "C", "C", "C", "C", "C", "C", "C", "C", "C", "C", "C", "C", "C", "C", "C", "C", "C", "C", "C", "C", "C", "C", "C", "C", "C", "C", "C", "C", "C", "C", "C", "C", "C", "C", "C", "C", "C", "C", "C", "C", "C", "C", "C", "C", "C", "C", "C", "C", "C", "C", "C", "C", "C", "C", "C", "C", "C", "C", "C", "C", "C", "C", "C", "C", "C", "C", "C", "C", "C", "C", "C", "C", "C", "C", "C", "C", "Pt", "Pt", "Ga", "Ga", "Pt", "Ga", "Pt", "Pt", "Ga", "Pt", "Ga", "Pt", "Pt", "Pt", "Pt", "Ga", "Ga", "Pt", "Ga", "Pt"], "cartesian_positions_angstrom": [[-1.464, 4.53, -11.078], [-2.565, 1.968, -10.918], [-0.123, 1.029, -10.71], [1.088, 3.446, -10.773], [0.1, 5.087, -9.035], [-2.764, 4.823, -8.968], [-0.979, 2.615, -8.699], [-4.037, 2.409, -8.658], [-2.504, 2.523, -7.182], [0.492, 5.049, -7.081], [-3.001, 5.029, -7.05], [0.329, 2.529, -7.018], [2.177, 5.037, -7.017], [-2.458, 1.274, -6.306], [-2.567, 3.767, -6.291], [-2.612, 6.285, -6.221], [0.09, 3.799, -6.23], [0.002, 1.264, -6.201], [-1.267, 6.265, -5.411], [-1.246, 3.807, -5.402], [-3.783, 3.713, -5.32], [-1.246, 1.32, -5.324], [1.253, 3.784, -5.247], [-1.258, 5.038, -4.488], [-1.256, 2.545, -4.462], [-3.778, 2.486, -4.462], [1.26, 5.06, -4.426], [-3.779, 5.021, -4.429], [0.0, 5.036, -3.561], [-2.518, 2.518, -3.561], [-2.518, 5.036, -3.561], [0.0, 0.0, -3.561], [0.0, 2.518, -3.561], [0.0, 6.294, -2.67], [-2.518, 3.777, -2.67], [-2.518, 6.294, -2.67], [0.0, 1.259, -2.67], [0.0, 3.777, -2.67], [1.259, 3.777, -1.78], [-1.259, 1.259, -1.78], [-1.259, 3.777, -1.78], [-1.259, 6.294, -1.78], [-3.777, 3.777, -1.78], [1.259, 5.036, -0.89], [-1.259, 2.518, -0.89], [-1.259, 5.036, -0.89], [-3.777, 2.518, -0.89], [1.259, 2.518, -0.89], [-2.518, 5.036, 0.0], [0.0, 0.0, 0.0], [0.0, 2.518, 0.0], [0.0, 5.036, 0.0], [-2.518, 2.518, 0.0], [-2.518, 6.294, 0.89], [0.0, 1.259, 0.89], [0.0, 3.777, 0.89], [-2.518, 1.259, 0.89], [-2.518, 3.777, 0.89], [-1.259, 3.777, 1.78], [-1.259, 6.294, 1.78], [-3.777, 3.777, 1.78], [1.259, 3.777, 1.78], [-1.259, 1.259, 1.78], [-1.259, 5.036, 2.67], [-3.777, 2.518, 2.67], [1.259, 2.518, 2.67], [1.259, 5.036, 2.67], [-1.259, 2.518, 2.67], [0.0, 2.518, 3.561], [0.0, 5.036, 3.561], [-2.518, 2.518, 3.561], [-2.518, 5.036, 3.561], [0.0, 0.0, 3.561], [-2.515, 3.78, 4.447], [-0.001, 6.29, 4.444], [-2.518, 6.301, 4.452], [0.01, 3.769, 4.454], [0.001, 1.258, 4.458], [-1.252, 3.758, 5.312], [-1.258, 6.306, 5.312], [-3.775, 3.804, 5.352], [-1.26, 1.23, 5.35], [1.264, 3.772, 5.38], [-1.253, 5.03, 6.143], [-1.273, 2.461, 6.206], [-3.762, 2.572, 6.202], [1.26, 5.004, 6.296], [1.263, 2.543, 6.304], [-2.517, 2.512, 7.088], [-0.079, 5.016, 7.118], [-2.43, 5.041, 7.112], [-4.969, 2.528, 7.184], [-0.069, 2.508, 7.195], [-0.33, 6.283, 7.91], [-2.18, 3.774, 7.909], [-2.033, 6.291, 7.939], [-0.492, 3.772, 7.966], [-0.013, 1.257, 8.07], [-3.514, 3.886, 9.554], [-1.542, 1.163, 9.59], [-2.263, 6.533, 9.853], [-0.101, 3.694, 9.916], [-1.122, 5.3, 11.632], [-2.407, 2.732, 11.596], [0.042, 1.737, 11.83], [1.442, 4.204, 11.96], [-1.995, 7.211, 13.765], [-1.979, 1.264, 13.703], [-0.277, 3.53, 13.71], [-2.857, 4.288, 13.667], [1.288, 4.219, 15.657], [-1.227, 5.48, 15.662], [0.064, 1.68, 15.612], [-2.419, 2.812, 15.638], [-2.057, 7.171, 17.57], [-1.938, 1.368, 17.652], [-0.378, 3.567, 17.524], [-2.914, 4.361, 17.531]]}}, {"contact_face": "(001)", "contact_strains_percent": [0.9, -5.9], "area_angstrom2": 57.1, "formula": "C198Ga22Pt34", "electron_barrier_eV": 4.58, "hole_barrier_eV": 0.71, "interface_energy_J_per_m2": 4.06, "k_mesh": [4, 4, 1], "largest_force_eV_per_angstrom": 0.277, "relaxation_settled": true, "thickest_mixed_layer_angstrom": 0.0, "contact_atoms": 56, "contact_atoms_over_3.6_angstrom_from_the_semiconductors": 40, "structure_from_the_learned_potential": {"lattice_angstrom": [[7.553, 0.0, 0.0], [0.0, 7.553, 0.0], [-0.008, -0.0, 34.654]], "species": ["Pt", "Pt", "Ga", "Ga", "Pt", "Pt", "Pt", "Pt", "Ga", "Ga", "Ga", "Ga", "Pt", "Pt", "Pt", "Pt", "C", "C", "C", "C", "C", "C", "C", "C", "C", "C", "C", "C", "C", "C", "C", "C", "C", "C", "C", "C", "C", "C", "C", "C", "C", "C", "C", "C", "C", "C", "C", "C", "C", "C", "C", "C", "C", "C", "C", "C", "C", "C", "C", "C", "C", "C", "C", "C", "C", "C", "C", "C", "C", "C", "C", "C", "C", "C", "C", "C", "C", "C", "C", "C", "C", "C", "C", "C", "C", "C", "C", "C", "C", "C", "C", "C", "C", "C", "C", "C", "C", "C", "C", "C", "C", "C", "C", "C", "C", "C", "C", "C", "C", "C", "C", "C", "C", "C", "C", "C", "C", "C", "C", "C", "C", "C", "C", "C", "C", "C", "C", "C", "C", "C", "C", "C", "C", "C", "C", "C", "C", "C", "C", "C", "C", "C", "C", "C", "C", "C", "C", "C", "C", "C", "C", "C", "C", "C", "C", "C", "C", "C", "C", "C", "C", "C", "C", "C", "C", "C", "C", "C", "C", "C", "C", "C", "C", "C", "C", "C", "C", "C", "C", "C", "C", "C", "C", "C", "C", "C", "C", "C", "C", "C", "C", "C", "C", "C", "C", "C", "C", "C", "C", "C", "C", "C", "C", "C", "C", "C", "C", "C", "C", "C", "C", "C", "C", "C", "Pt", "Pt", "Pt", "Pt", "Ga", "Ga", "Ga", "Ga", "Pt", "Pt", "Pt", "Pt", "Ga", "Ga", "Pt", "Pt", "Ga", "Ga", "Ga", "Ga", "Pt", "Pt", "Pt", "Pt", "Pt", "Pt", "Pt", "Pt", "Pt", "Pt", "Ga", "Ga", "Ga", "Ga", "Ga", "Ga", "Pt", "Pt", "Pt", "Pt"], "cartesian_positions_angstrom": [[0.669, 0.639, -13.885], [4.395, 4.383, -13.889], [0.771, 4.411, -13.611], [4.298, 0.628, -13.616], [2.538, 6.292, -13.685], [6.303, 6.29, -13.509], [6.306, 2.509, -13.388], [2.53, 2.513, -13.204], [4.569, 2.997, -11.665], [0.492, 2.038, -11.663], [0.212, 7.007, -11.625], [4.834, 5.581, -11.625], [5.318, 0.532, -11.36], [7.282, 4.499, -11.366], [2.511, 0.353, -11.351], [2.538, 4.675, -11.354], [2.52, 6.291, -9.936], [5.047, 6.396, -9.852], [7.54, 6.194, -9.857], [2.515, 3.367, -9.694], [2.518, 1.671, -9.698], [5.018, 3.259, -9.66], [0.019, 1.78, -9.659], [5.04, 1.676, -9.621], [7.544, 3.361, -9.62], [1.258, 6.257, -9.036], [3.777, 6.329, -9.03], [6.296, 6.292, -9.015], [3.775, 3.658, -8.876], [1.26, 1.375, -8.872], [6.272, 3.673, -8.86], [6.314, 1.363, -8.862], [1.267, 3.676, -8.854], [3.764, 1.358, -8.849], [1.254, 0.016, -8.088], [3.782, 5.015, -8.089], [6.274, 5.01, -8.066], [6.312, 0.023, -8.067], [1.272, 5.007, -8.065], [3.762, 0.027, -8.06], [6.29, 2.515, -7.867], [1.266, 2.52, -7.874], [3.765, 2.514, -7.87], [5.035, 0.003, -7.167], [2.508, 0.007, -7.161], [2.525, 5.03, -7.163], [7.55, 5.026, -7.164], [5.028, 5.031, -7.163], [0.01, 0.003, -7.165], [7.557, 2.518, -7.036], [5.027, 2.514, -7.032], [2.514, 2.516, -7.028], [2.514, 6.293, -6.267], [0.002, 6.293, -6.273], [5.037, 6.294, -6.271], [5.034, 3.79, -6.208], [0.002, 1.24, -6.208], [2.516, 1.241, -6.2], [2.52, 3.795, -6.205], [7.551, 3.792, -6.208], [5.033, 1.238, -6.212], [1.256, 6.294, -5.362], [6.296, 6.292, -5.366], [3.776, 6.294, -5.366], [3.777, 3.791, -5.326], [6.292, 3.792, -5.328], [1.259, 3.798, -5.326], [6.293, 1.24, -5.329], [1.256, 1.239, -5.327], [3.778, 1.234, -5.326], [6.293, -0.008, -4.453], [1.262, 5.044, -4.448], [1.257, 7.546, -4.451], [3.779, 7.544, -4.451], [3.775, 5.042, -4.452], [1.257, 2.516, -4.448], [6.296, 5.04, -4.453], [6.292, 2.515, -4.45], [3.778, 2.513, -4.449], [0.0, 0.0, -3.561], [0.0, 2.518, -3.561], [0.0, 5.036, -3.561], [2.518, 0.0, -3.561], [2.518, 2.518, -3.561], [2.518, 5.036, -3.561], [5.036, 0.0, -3.561], [5.036, 2.518, -3.561], [5.036, 5.036, -3.561], [0.0, 1.259, -2.67], [0.0, 3.777, -2.67], [0.0, 6.294, -2.67], [2.518, 1.259, -2.67], [2.518, 3.777, -2.67], [2.518, 6.294, -2.67], [5.036, 1.259, -2.67], [5.036, 3.777, -2.67], [5.036, 6.294, -2.67], [1.259, 6.294, -1.78], [1.259, 1.259, -1.78], [1.259, 3.777, -1.78], [3.777, 6.294, -1.78], [3.777, 1.259, -1.78], [3.777, 3.777, -1.78], [6.294, 6.294, -1.78], [6.294, 1.259, -1.78], [6.294, 3.777, -1.78], [1.259, 7.553, -0.89], [1.259, 2.518, -0.89], [1.259, 5.036, -0.89], [3.777, 7.553, -0.89], [3.777, 2.518, -0.89], [3.777, 5.036, -0.89], [6.294, 7.553, -0.89], [6.294, 2.518, -0.89], [6.294, 5.036, -0.89], [2.518, 5.036, 0.0], [2.518, 0.0, 0.0], [2.518, 2.518, 0.0], [5.036, 5.036, 0.0], [5.036, 0.0, 0.0], [5.036, 2.518, 0.0], [7.553, 5.036, 0.0], [7.553, 0.0, 0.0], [7.553, 2.518, 0.0], [2.518, 6.294, 0.89], [2.518, 1.259, 0.89], [2.518, 3.777, 0.89], [5.036, 6.294, 0.89], [5.036, 1.259, 0.89], [5.036, 3.777, 0.89], [7.553, 6.294, 0.89], [7.553, 1.259, 0.89], [7.553, 3.777, 0.89], [3.777, 3.777, 1.78], [3.777, 6.294, 1.78], [3.777, 1.259, 1.78], [6.294, 3.777, 1.78], [6.294, 6.294, 1.78], [6.294, 1.259, 1.78], [1.259, 3.777, 1.78], [1.259, 6.294, 1.78], [1.259, 1.259, 1.78], [3.777, 5.036, 2.67], [3.777, 7.553, 2.67], [3.777, 2.518, 2.67], [6.294, 5.036, 2.67], [6.294, 7.553, 2.67], [6.294, 2.518, 2.67], [1.259, 5.036, 2.67], [1.259, 7.553, 2.67], [1.259, 2.518, 2.67], [5.036, 2.518, 3.561], [5.036, 5.036, 3.561], [5.036, 0.0, 3.561], [7.553, 2.518, 3.561], [7.553, 5.036, 3.561], [7.553, 0.0, 3.561], [2.518, 2.518, 3.561], [2.518, 5.036, 3.561], [2.518, 0.0, 3.561], [5.038, 1.24, 4.44], [5.034, 3.792, 4.44], [7.547, 3.794, 4.437], [0.002, 1.242, 4.44], [2.519, 3.79, 4.441], [2.52, 1.244, 4.44], [5.037, 6.298, 4.473], [7.552, 6.294, 4.476], [2.518, 6.294, 4.476], [6.297, 1.24, 5.321], [6.289, 3.796, 5.32], [3.779, 3.791, 5.322], [1.259, 1.242, 5.322], [3.78, 1.242, 5.326], [1.255, 3.793, 5.32], [3.779, 6.294, 5.385], [1.258, 6.296, 5.383], [6.292, 6.296, 5.383], [6.296, 2.518, 6.14], [1.259, 2.519, 6.146], [3.78, 2.516, 6.149], [3.775, 0.005, 6.285], [3.781, 5.03, 6.285], [1.253, 7.555, 6.282], [6.299, 0.003, 6.283], [1.258, 5.032, 6.277], [6.289, 5.036, 6.282], [5.045, 2.518, 6.987], [7.546, 2.514, 6.989], [2.519, 2.521, 6.984], [2.496, 0.024, 7.186], [5.049, 0.026, 7.183], [7.542, 5.01, 7.184], [2.53, 5.012, 7.186], [0.007, 0.014, 7.207], [5.034, 5.021, 7.206], [7.546, 3.676, 7.966], [5.05, 1.36, 7.964], [2.542, 3.672, 7.979], [2.496, 1.366, 7.975], [7.548, 1.371, 7.991], [5.039, 3.663, 7.989], [2.52, 6.295, 8.134], [5.035, 6.33, 8.152], [7.548, 6.259, 8.15], [1.268, 3.359, 8.737], [3.773, 1.676, 8.733], [1.239, 1.774, 8.777], [3.799, 3.259, 8.776], [6.292, 1.675, 8.814], [6.297, 3.368, 8.812], [1.269, 6.202, 8.964], [3.767, 6.404, 8.971], [6.293, 6.295, 9.051], [6.281, 4.68, 10.471], [6.308, 0.358, 10.47], [1.531, 4.506, 10.476], [3.503, 0.538, 10.481], [1.056, 7.014, 10.735], [3.988, 5.593, 10.743], [4.253, 3.006, 10.779], [0.781, 2.042, 10.78], [6.294, 2.518, 12.316], [2.521, 2.515, 12.504], [2.512, 6.29, 12.622], [6.293, 6.295, 12.799], [0.505, 4.408, 12.731], [4.531, 0.628, 12.734], [0.603, 0.646, 12.999], [4.432, 4.391, 13.0], [4.348, 2.786, 14.871], [0.568, 6.548, 14.882], [4.481, 6.042, 14.884], [0.696, 2.248, 14.87], [2.936, 0.566, 14.725], [6.644, 4.263, 14.851], [5.952, 0.772, 14.852], [2.104, 4.459, 14.724], [0.632, 0.626, 16.88], [4.409, 4.411, 16.879], [2.523, 2.516, 16.732], [6.299, 6.292, 16.886], [2.517, 6.29, 16.892], [6.297, 2.516, 17.038], [4.409, 0.628, 16.884], [0.633, 4.402, 16.886], [4.472, 2.786, 18.892], [0.702, 6.548, 18.884], [4.347, 6.037, 18.884], [0.575, 2.244, 18.897], [2.869, 0.769, 18.92], [6.72, 4.456, 19.051], [5.885, 0.57, 19.044], [2.177, 4.261, 18.922]]}, "structure_relaxed_in_r2scan": {"lattice_angstrom": [[7.553, 0.0, 0.0], [0.0, 7.553, 0.0], [-0.001, -0.001, 34.645]], "species": ["Pt", "Pt", "Ga", "Ga", "Pt", "Pt", "Pt", "Pt", "Ga", "Ga", "Ga", "Ga", "Pt", "Pt", "Pt", "Pt", "C", "C", "C", "C", "C", "C", "C", "C", "C", "C", "C", "C", "C", "C", "C", "C", "C", "C", "C", "C", "C", "C", "C", "C", "C", "C", "C", "C", "C", "C", "C", "C", "C", "C", "C", "C", "C", "C", "C", "C", "C", "C", "C", "C", "C", "C", "C", "C", "C", "C", "C", "C", "C", "C", "C", "C", "C", "C", "C", "C", "C", "C", "C", "C", "C", "C", "C", "C", "C", "C", "C", "C", "C", "C", "C", "C", "C", "C", "C", "C", "C", "C", "C", "C", "C", "C", "C", "C", "C", "C", "C", "C", "C", "C", "C", "C", "C", "C", "C", "C", "C", "C", "C", "C", "C", "C", "C", "C", "C", "C", "C", "C", "C", "C", "C", "C", "C", "C", "C", "C", "C", "C", "C", "C", "C", "C", "C", "C", "C", "C", "C", "C", "C", "C", "C", "C", "C", "C", "C", "C", "C", "C", "C", "C", "C", "C", "C", "C", "C", "C", "C", "C", "C", "C", "C", "C", "C", "C", "C", "C", "C", "C", "C", "C", "C", "C", "C", "C", "C", "C", "C", "C", "C", "C", "C", "C", "C", "C", "C", "C", "C", "C", "C", "C", "C", "C", "C", "C", "C", "C", "C", "C", "C", "C", "C", "C", "C", "C", "Pt", "Pt", "Pt", "Pt", "Ga", "Ga", "Ga", "Ga", "Pt", "Pt", "Pt", "Pt", "Ga", "Ga", "Pt", "Pt", "Ga", "Ga", "Ga", "Ga", "Pt", "Pt", "Pt", "Pt", "Pt", "Pt", "Pt", "Pt", "Pt", "Pt", "Ga", "Ga", "Ga", "Ga", "Ga", "Ga", "Pt", "Pt", "Pt", "Pt"], "cartesian_positions_angstrom": [[0.649, 0.654, -13.891], [4.391, 4.38, -13.893], [0.734, 4.433, -13.573], [4.306, 0.605, -13.574], [2.521, 6.294, -13.735], [6.296, 6.294, -13.488], [6.296, 2.517, -13.447], [2.519, 2.518, -13.258], [4.57, 3.015, -11.675], [0.469, 2.023, -11.674], [0.22, 6.992, -11.616], [4.813, 5.601, -11.618], [5.353, 0.554, -11.346], [7.235, 4.482, -11.346], [2.51, 0.337, -11.384], [2.524, 4.697, -11.384], [2.516, 6.293, -9.922], [5.046, 6.384, -9.854], [7.543, 6.204, -9.856], [2.515, 3.378, -9.703], [2.522, 1.657, -9.704], [5.016, 3.274, -9.692], [0.016, 1.763, -9.689], [5.037, 1.667, -9.62], [7.552, 3.37, -9.62], [1.258, 6.255, -9.034], [3.775, 6.333, -9.035], [6.294, 6.286, -9.019], [3.769, 3.672, -8.883], [1.267, 1.364, -8.886], [6.278, 3.672, -8.864], [6.31, 1.352, -8.864], [1.272, 3.683, -8.853], [3.764, 1.35, -8.856], [1.251, 0.018, -8.095], [3.779, 5.019, -8.092], [6.277, 5.005, -8.068], [6.31, 0.016, -8.073], [1.275, 5.007, -8.072], [3.764, 0.027, -8.074], [6.293, 2.512, -7.871], [1.266, 2.513, -7.88], [3.767, 2.518, -7.881], [5.033, 0.006, -7.172], [2.513, 0.004, -7.175], [2.522, 5.033, -7.166], [7.557, 5.026, -7.171], [5.028, 5.032, -7.168], [0.004, 0.001, -7.168], [7.556, 2.519, -7.035], [5.031, 2.512, -7.035], [2.517, 2.516, -7.036], [2.519, 6.299, -6.274], [0.001, 6.288, -6.276], [5.034, 6.3, -6.277], [5.032, 3.79, -6.212], [0.005, 1.243, -6.211], [2.513, 1.239, -6.212], [2.523, 3.792, -6.21], [7.553, 3.793, -6.212], [5.03, 1.238, -6.212], [1.259, 6.292, -5.37], [6.293, 6.297, -5.371], [3.778, 6.298, -5.369], [3.778, 3.793, -5.327], [6.294, 3.795, -5.332], [1.259, 3.796, -5.333], [6.293, 1.24, -5.335], [1.26, 1.239, -5.326], [3.772, 1.239, -5.33], [6.293, -0.007, -4.453], [1.259, 5.043, -4.453], [1.259, 7.541, -4.451], [3.777, 7.546, -4.452], [3.775, 5.046, -4.453], [1.259, 2.519, -4.452], [6.296, 5.045, -4.456], [6.294, 2.516, -4.453], [3.777, 2.516, -4.45], [0.0, 0.0, -3.561], [0.0, 2.518, -3.561], [0.0, 5.036, -3.561], [2.518, 0.0, -3.561], [2.518, 2.518, -3.561], [2.518, 5.036, -3.561], [5.036, 0.0, -3.561], [5.036, 2.518, -3.561], [5.036, 5.036, -3.561], [0.0, 1.259, -2.67], [0.0, 3.777, -2.67], [0.0, 6.294, -2.67], [2.518, 1.259, -2.67], [2.518, 3.777, -2.67], [2.518, 6.294, -2.67], [5.036, 1.259, -2.67], [5.036, 3.777, -2.67], [5.036, 6.294, -2.67], [1.259, 6.294, -1.78], [1.259, 1.259, -1.78], [1.259, 3.777, -1.78], [3.777, 6.294, -1.78], [3.777, 1.259, -1.78], [3.777, 3.777, -1.78], [6.294, 6.294, -1.78], [6.294, 1.259, -1.78], [6.294, 3.777, -1.78], [1.259, 7.553, -0.89], [1.259, 2.518, -0.89], [1.259, 5.036, -0.89], [3.777, 7.553, -0.89], [3.777, 2.518, -0.89], [3.777, 5.036, -0.89], [6.294, 7.553, -0.89], [6.294, 2.518, -0.89], [6.294, 5.036, -0.89], [2.518, 5.036, 0.0], [2.518, 0.0, 0.0], [2.518, 2.518, 0.0], [5.036, 5.036, 0.0], [5.036, 0.0, 0.0], [5.036, 2.518, 0.0], [7.553, 5.036, 0.0], [7.553, 0.0, 0.0], [7.553, 2.518, 0.0], [2.518, 6.294, 0.89], [2.518, 1.259, 0.89], [2.518, 3.777, 0.89], [5.036, 6.294, 0.89], [5.036, 1.259, 0.89], [5.036, 3.777, 0.89], [7.553, 6.294, 0.89], [7.553, 1.259, 0.89], [7.553, 3.777, 0.89], [3.777, 3.777, 1.78], [3.777, 6.294, 1.78], [3.777, 1.259, 1.78], [6.294, 3.777, 1.78], [6.294, 6.294, 1.78], [6.294, 1.259, 1.78], [1.259, 3.777, 1.78], [1.259, 6.294, 1.78], [1.259, 1.259, 1.78], [3.777, 5.036, 2.67], [3.777, 7.553, 2.67], [3.777, 2.518, 2.67], [6.294, 5.036, 2.67], [6.294, 7.553, 2.67], [6.294, 2.518, 2.67], [1.259, 5.036, 2.67], [1.259, 7.553, 2.67], [1.259, 2.518, 2.67], [5.036, 2.518, 3.561], [5.036, 5.036, 3.561], [5.036, 0.0, 3.561], [7.553, 2.518, 3.561], [7.553, 5.036, 3.561], [7.553, 0.0, 3.561], [2.518, 2.518, 3.561], [2.518, 5.036, 3.561], [2.518, 0.0, 3.561], [5.034, 1.242, 4.438], [5.032, 3.791, 4.438], [7.553, 3.793, 4.439], [-0.001, 1.244, 4.436], [2.513, 3.791, 4.44], [2.519, 1.244, 4.442], [5.032, 6.296, 4.47], [7.55, 6.293, 4.472], [2.517, 6.295, 4.476], [6.296, 1.238, 5.318], [6.29, 3.792, 5.319], [3.775, 3.793, 5.322], [1.254, 1.249, 5.321], [3.779, 1.242, 5.324], [1.255, 3.791, 5.322], [3.778, 6.295, 5.38], [1.254, 6.291, 5.382], [6.29, 6.297, 5.378], [6.295, 2.514, 6.143], [1.255, 2.521, 6.15], [3.781, 2.517, 6.148], [3.776, 0.003, 6.275], [3.779, 5.034, 6.28], [1.255, 7.558, 6.277], [6.298, 0.003, 6.281], [1.251, 5.027, 6.276], [6.285, 5.034, 6.276], [5.048, 2.517, 6.992], [7.542, 2.517, 6.992], [2.518, 2.521, 6.983], [2.502, 0.028, 7.18], [5.046, 0.029, 7.178], [7.534, 5.005, 7.177], [2.528, 5.009, 7.178], [0.006, 0.018, 7.203], [5.028, 5.018, 7.203], [7.541, 3.686, 7.963], [5.046, 1.348, 7.966], [2.534, 3.679, 7.977], [2.5, 1.361, 7.975], [7.545, 1.365, 7.994], [5.041, 3.671, 7.995], [2.521, 6.294, 8.123], [5.036, 6.335, 8.139], [7.551, 6.252, 8.139], [1.259, 3.375, 8.73], [3.774, 1.661, 8.731], [1.24, 1.768, 8.798], [3.794, 3.268, 8.8], [6.29, 1.656, 8.813], [6.299, 3.376, 8.81], [1.27, 6.202, 8.958], [3.768, 6.385, 8.962], [6.293, 6.293, 9.029], [6.287, 4.697, 10.491], [6.301, 0.336, 10.491], [1.576, 4.483, 10.456], [3.459, 0.552, 10.457], [1.039, 6.99, 10.723], [3.997, 5.598, 10.725], [4.244, 3.012, 10.783], [0.791, 2.022, 10.782], [6.294, 2.517, 12.366], [2.518, 2.517, 12.557], [2.518, 6.294, 12.597], [6.295, 6.293, 12.842], [0.528, 4.43, 12.684], [4.508, 0.603, 12.684], [0.612, 0.653, 12.998], [4.424, 4.38, 12.998], [4.338, 2.796, 14.882], [0.593, 6.546, 14.858], [4.445, 6.041, 14.858], [0.7, 2.237, 14.881], [2.963, 0.569, 14.753], [6.68, 4.253, 14.81], [5.909, 0.78, 14.81], [2.074, 4.464, 14.753], [0.632, 0.611, 16.868], [4.408, 4.426, 16.868], [2.52, 2.517, 16.766], [6.297, 6.294, 16.8], [2.518, 6.293, 16.963], [6.295, 2.517, 16.989], [4.407, 0.623, 16.878], [0.631, 4.41, 16.878], [4.474, 2.8, 18.866], [0.665, 6.549, 18.892], [4.373, 6.038, 18.892], [0.562, 2.233, 18.868], [2.903, 0.782, 18.946], [6.742, 4.462, 19.004], [5.849, 0.572, 19.004], [2.134, 4.251, 18.946]]}}], "notes_on_the_results": {"notes": ["at hole barriers under 0.59 eV the Fermi level is inside r²SCAN's own valence band, whose holes may hold the barrier up", "the search could add or remove atoms at the chemical potentials given, as if from a reservoir, and the interface energy includes what that gained; had the two crystals been their only source, with pure elements left over, the same cells would give 4.09 J/m², or less if those elements reacted in turn"]}, "run_times": ["structure search with the learned potential PET-MAD, 3 runs (118 to 254 atoms): 802 to 1,856 s each on 16 vCPUs (AMD EPYC).", "r²SCAN relaxation in our DFT code, 2 runs (118 to 254 atoms): 129 to 849 s each on 16 vCPUs (Intel Xeon).", "r²SCAN single point in our DFT code (118 atoms): 272 s on 16 vCPUs (Intel Xeon).", "r²SCAN single point in our DFT code (254 atoms): 218 s on 16 vCPUs (Intel Xeon)."]}